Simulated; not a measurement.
{"formula": "MgNiGa4O8", "space_group": "R3m", "property": "effective masses", "method": {"name": "r²SCAN+U without spin–orbit coupling or phonons, as the bare bands' conductivity masses, averaged over each edge's carriers at 300 K", "program": "The DFT code and BoltzTraP2 26.3.1"}, "notes": ["A carrier's mass is the harmonic mean over directions.", "The distance to the next band is the least at one k-point, among the states within 0.1 eV of the edge.", "The moments are held in their order, which a real crystal may have lost at 300 K. Another order, even of nearly the same energy, can halve or double a heavy mass.", "These masses can depend strongly on the U, and with the same U two codes differed by a quarter in one of our tests. Real carriers in such a crystal may hop as small polarons, which are left out.", "The remaining notes are on the crystal's structure and ground state.", "In our tests on oxides of divalent Mn or Ni, the gap in r²SCAN with a U was mostly too narrow, by up to 1.8 eV.", "r²SCAN+U can choose the wrong magnetic order, or give one to a crystal that really has none."], "caution": "Some of these results are doubtful; see the notes after them.", "structure": {"cell": {"a": 5.879, "c": 14.365}, "sites": [["Mg", "3a", 0, 0, 0], ["Ni", "3a", 0, 0, 0.3761], ["Ga", "3a", 0, 0, 0.7567], ["Ga", "9b", 0.1628, 0.8372, 0.2121], ["O", "3a", 0, 0, 0.136], ["O", "3a", 0, 0, 0.6229], ["O", "9b", 0.1585, 0.8415, 0.4672], ["O", "9b", 0.1788, 0.8212, 0.9533]], "relaxed_in": "r²SCAN+U (U = 2.4 eV on Ni)", "starting_structure": "a calculated one from the Alexandria database"}, "values": {"electron_mass_mₑ": 0.28, "electron_masses_by_direction_mₑ": {"in the ab plane": 0.29, "along c": 0.28}, "electron_density_of_states_mass_mₑ": 0.28, "effective_density_of_conduction_states_at_300_K_per_cm3": 3.7e+18, "distance_to_the_next_conduction_band_of_its_spin_eV": 2.25, "hole_mass_mₑ": 8.8, "hole_masses_by_direction_mₑ": {"in the ab plane": 6.4, "along c": 40}, "hole_density_of_states_mass_mₑ": 21, "effective_density_of_valence_states_at_300_K_per_cm3": 2.4e+21, "distance_to_the_next_valence_band_of_its_spin_eV": 0.0}, "ground_state": {"method": "r²SCAN+U", "program": "dft", "energy_above_hull_meV_per_atom": 30, "magnetic_order": "antiferromagnetic"}, "notes_on_the_results": {"notes": ["Two bands of one spin meet at the valence top.", "The magnetic cell is twice as large as the crystal's primitive cell. That folds the bands, so the next band can be the same one, brought from another wavevector."], "on_the_method": {"known_error": "We have no test on magnets or on bands as narrow as its holes', whose masses depend strongly on the functional and the U, and whose real carriers often hop as small polarons."}}, "run_times": {"this_property": ["r²SCAN+U single point with band energies, 6 runs (28 atoms, 200 k-points, spin-polarised): from 46 s (bands at 28 k-points) to 2.5 min (bands at 320 k-points) on 16 vCPUs (AMD EPYC), summing to 8.4 min.", "BoltzTraP2, band interpolation and Boltzmann transport (28 atoms, 6 bands, 216 irreducible k-points): 10 s on 4 vCPUs (AMD EPYC).", "Together these used 2.3 vCPU-hours."]}}